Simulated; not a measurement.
{"formula": "NbCrGe", "space_group": "P-62m", "property": "plasma frequency and Fermi velocity", "method": {"name": "r²SCAN", "program": "The DFT code and BoltzTraP2 26.3.1", "known_error": "In our tests on 28 metals, its plasma frequencies missed the measured ones by 13% in the median and were mostly too high, most of all in the magnets Fe and FeSn, at 1.7 and 2.6 times the measured."}, "notes": ["BoltzTraP2 interpolated the bands from 312 irreducible k-points. The sums over the Fermi surface are at 300 K, without spin–orbit coupling. The plasma frequency is Drude's, unscreened. All electrons are taken to have one mean free path λ, which isn't calculated. Correlations that make electrons heavier are left out.", "These are the figures of the magnetic order that is given, and can change much with that order.", "The remaining notes are on the crystal's structure and ground state.", "r²SCAN puts the magnetic metals Cr, Fe and Co too low in energy beside many of their compounds, so one that has been made can seem unstable, most of all where that element is among its competing phases.", "r²SCAN can give a metal moments that are too large, or that the real one lacks, and can choose the wrong order.", "r²SCAN's large moments on Cr made several metals' volumes over 5% too large in our tests."], "caution": "The crystal's structure or ground state is in some doubt; see the notes after the results.", "structure": {"cell": {"a": 6.617, "c": 3.686}, "sites": [["Nb", "3f", 0.4159, 0, 0], ["Cr", "3g", 0.7512, 0, 0.5], ["Ge", "1a", 0, 0, 0], ["Ge", "2d", "1/3", "2/3", 0.5]], "relaxed_in": "r²SCAN", "starting_structure": "a calculated one from the Materials Project"}, "values": {"plasma_frequency_eV": 1.95, "rms_fermi_velocity_1e5_m_per_s": 1.61, "resistivity_times_mean_free_path_1e-16_ohm_m2": 27.6, "lowest_plasma_frequency_eV": 1.62, "highest_plasma_frequency_eV": 2.48, "resistivity_times_mean_free_path_along_best_axis_1e-16_ohm_m2": 18.3, "resistivity_times_mean_free_path_along_worst_axis_1e-16_ohm_m2": 36.9, "spin_polarisation_of_current_percent": -11}, "ground_state": {"method": "r²SCAN", "program": "dft", "energy_above_hull_meV_per_atom": 13, "magnetic_order": "ferromagnetic"}, "notes_on_the_results": {"notes": ["The plasma frequency is 1.62 eV in the ab plane and 2.48 along c, with a root mean square of 1.95.", "The resistivity times λ is 36.9 × 10⁻¹⁶ Ω m² in the ab plane and 18.3 along c, with a harmonic mean of 27.6.", "The mean plasma frequency is 1.30 eV for the majority spin and 1.45 eV for the minority spin, which add in squares. In these sums the two spins have 0.74 and 0.13 states per eV and atom, with root-mean-square velocities of 1.17 and 3.07 × 10⁵ m/s. With one relaxation time, the current's spin polarisation is 11%, in favour of the minority spin.", "The remaining notes are on the crystal's structure and ground state.", "Learned potentials relaxed some other structures of this formula and put them higher, and DFT didn't calculate them, so one may still be lower."]}, "run_times": {"this_property": ["r²SCAN single point with band energies, 5 runs (9 atoms, 896 k-points, spin-polarised): from 27 s (bands at 56 k-points) to 83 s (bands at 140 k-points) on 16 vCPUs, summing to 4.6 min.", "BoltzTraP2, band interpolation and Boltzmann transport, 3 runs (9 atoms): from 7 s (12 bands, 56 irreducible k-points) to 9 s (13 bands, 312 irreducible k-points) on 4 vCPUs (AMD EPYC), summing to 24 s.", "Together these used 75 vCPU-minutes."]}}